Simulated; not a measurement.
{"formula": "CuAu12Zn3", "space_group": "P4/mmm", "property": "plasma frequency and Fermi velocity", "method": {"name": "r²SCAN", "program": "The DFT code and BoltzTraP2 26.3.1", "known_error": "In our tests on 28 metals, its plasma frequencies missed the measured ones by 13% in the median and were mostly too high, most of all in the magnets Fe and FeSn, at 1.7 and 2.6 times the measured."}, "notes": ["BoltzTraP2 interpolated the bands from 3570 irreducible k-points. The sums over the Fermi surface are at 300 K, without spin–orbit coupling. The plasma frequency is Drude's, unscreened. All electrons are taken to have one mean free path λ, which isn't calculated. Correlations that make electrons heavier are left out."], "structure": {"cell": {"a": 4.048, "c": 16.131}, "sites": [["Cu", "1a", 0, 0, 0], ["Au", "1c", 0.5, 0.5, 0], ["Au", "1d", 0.5, 0.5, 0.5], ["Au", "2h", 0.5, 0.5, 0.2486], ["Au", "4i", 0, 0.5, 0.123], ["Au", "4i", 0, 0.5, 0.3741], ["Zn", "1b", 0, 0, 0.5], ["Zn", "2g", 0, 0, 0.2469]], "relaxed_in": "r²SCAN", "starting_structure": "a calculated one from the Alexandria database"}, "values": {"plasma_frequency_eV": 7.29, "rms_fermi_velocity_1e5_m_per_s": 10.7, "resistivity_times_mean_free_path_1e-16_ohm_m2": 10.2, "lowest_plasma_frequency_eV": 7.27, "highest_plasma_frequency_eV": 7.3, "resistivity_times_mean_free_path_along_best_axis_1e-16_ohm_m2": 10.1, "resistivity_times_mean_free_path_along_worst_axis_1e-16_ohm_m2": 10.5}, "ground_state": {"method": "r²SCAN", "program": "dft", "energy_above_hull_meV_per_atom": 22, "magnetic_order": "none"}, "notes_on_the_results": {"notes": ["The plasma frequency is 7.30 eV in the ab plane and 7.27 along c, with a root mean square of 7.29. On their own k-mesh, these sums have 0.29 states per eV and atom at the Fermi level.", "The resistivity times λ is 10.1 × 10⁻¹⁶ Ω m² in the ab plane and 10.5 along c, with a harmonic mean of 10.2."]}, "run_times": {"this_property": ["r²SCAN single point with band energies, 17 runs (16 atoms, 196 k-points): from 8 s (bands at 40 k-points) to 99 s (bands at 320 k-points) on 16 vCPUs, summing to 14 min.", "BoltzTraP2, band interpolation and Boltzmann transport, 5 runs (16 atoms, 10 bands): from 12 s (40 irreducible k-points) to 37 s (1,309 irreducible k-points) on 4 vCPUs (AMD EPYC), summing to 97 s.", "BoltzTraP2, band interpolation and Boltzmann transport (16 atoms, 10 bands, 3,570 irreducible k-points): 1.9 min on 32 vCPUs (AMD EPYC).", "Together these used 4.8 vCPU-hours."]}}